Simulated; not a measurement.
{"material": "amorphous Ca₀.₉Mg₀.₁O₁ on 4H-SiC", "family": "amorphous insulators on GaN and silicon carbide", "design": {"channel": "4H-SiC", "host": "Ca", "guest": "Mg", "share": 0.1, "nitrogen": 0}, "what": "one cell of amorphous Ca₀.₉Mg₀.₁O₁", "formula": "Ca51Mg6O57", "method": "Quenched from the melt with the learned potential PET-MAD, which also gave the vibrations, and relaxed with its cell in r²SCAN (our DFT code). The gap with vibrations is from one snapshot, so its difference from the gap at rest is noisy. A gap is at Γ. It passes over one filled level for every 20 anions, and up to as many empty ones that are spread over fewer than ten atoms. Our DFT code is version 0.2.0, and VASP is version 6.6.1, in our patched build r10. PET-MAD gives forces in two ways, as the gradient of its energy and by a quicker direct prediction, which needn't agree with it. This cell was quenched with the gradient, and the glasses in the method's own check against measurements with the direct forces. The optical permittivity is from r²SCAN in VASP.", "check_against_measurements": {"summary": "Barriers for holes were compared with 18 photoemission values from three groups, mostly of simple oxides on GaN. A change of insulator within one group's values was 0.63 eV off, against 1.03 eV for predicting no change, but among the metal oxides alone it was hardly better than predicting no change. Barriers for electrons failed the same check (1.6 eV off, no better than no change), and oxynitrides, the interface's own dipole and the other properties are unchecked.", "properties": {"barrier for holes": {"bar": "missed, with an error in a change of 0.63 eV, where 0.5 was allowed and predicting no change gives 1.03", "least_change_taken_as_resolved": "0.65 eV"}}, "failed": {"barrier for electrons": "an error in a change of 1.63 eV, against a bar of 0.50 and 1.60 for predicting no change"}}, "known_limit": "Against 12 measured cases on GaN and SiC, ten of this method's conduction edges were within about 0.8 eV, as often high as low. MgO's was about 3 eV too low, and that of an oxide of Al and Ti 1.5 eV too high. So a change in the barrier for electrons between insulators was no better than predicting none.", "caveats": ["By our own rule, a cell is partly crystallised if its cations' strongest Bragg peak is over half a perfect crystal's. Glassy ones have 0.15 to 0.4 of it, and some lie between.", "The hybrid's gaps of these glasses can miss those of real films by about 2 eV either way. Silica's is 9.9 eV against a measured 8.9 (Afanas'ev and Stesmans, 2000), and MgO's barriers on GaN are 2.3 eV for holes and 0.1 for electrons, against a measured 1.2 and 2.8 (Supardan and colleagues, 2019)."], "quench_ps": 13.8, "partly_crystallised": false, "density_g_cm3": 2.924, "optical_permittivity_zz": 3.295, "gap_ev": {"r2scan": 3.223, "hse06": 4.159, "dielectric_dependent_pbe0": 5.344, "dielectric_dependent_pbe0_with_vibrations": 5.199}, "cations": {"Ca": {"anions_around": 5.235, "median_bond_angstrom": 2.354}, "Mg": {"anions_around": 4.167, "median_bond_angstrom": 2.016}}, "largest_force_left_ev_angstrom": 0.016, "structure_from_learned_potential": {"lattice_angstrom": [[12.07, 0.0, 0.0], [0.0, 12.07, 0.0], [0.0, 0.0, 12.07]], "sites_fractional": [["O", 0.864, 0.411, 0.72], ["O", 0.1325, 0.1408, 0.2678], ["O", 0.7425, 0.6512, 0.8108], ["Ca", 0.3176, 0.174, 0.81], ["O", 0.8084, 0.314, 0.217], ["Ca", 0.3107, 0.5948, 0.8158], ["Ca", 0.9085, 0.8678, 0.5343], ["Mg", 0.8213, 0.0409, 0.6969], ["Ca", 0.5649, 0.7072, 0.2227], ["Ca", 0.7521, 0.1523, 0.4656], ["Ca", 0.6906, 0.3699, 0.6152], ["O", 0.6079, 0.7767, 0.0363], ["O", 0.397, 0.0938, 0.1874], ["O", 0.7524, 0.5232, 0.0229], ["O", 0.6891, 0.0822, 0.3044], ["Ca", 0.8984, 0.3984, 0.3674], ["Ca", 0.3655, 0.5467, 0.2969], ["Ca", 0.4512, 0.1819, 0.0338], ["Mg", 0.4523, 0.3945, 0.71], ["Ca", 0.8527, 0.6698, 0.3791], ["O", 0.0886, 0.0085, 0.9997], ["Ca", 0.6519, 0.4335, 0.2027], ["Ca", 0.1473, 0.3869, 0.0102], ["Ca", 0.3835, 0.4587, 0.0536], ["O", 0.9976, 0.5185, 0.0185], ["O", 0.5431, 0.8899, 0.2759], ["O", 0.7416, 0.7394, 0.5307], ["Ca", 0.2248, 0.9087, 0.9293], ["Ca", 0.4502, 0.3409, 0.4572], ["Ca", 0.6561, 0.1405, 0.8712], ["O", 0.7923, 0.4841, 0.4924], ["O", 0.2769, 0.9164, 0.3277], ["Ca", 0.3494, 0.8607, 0.6948], ["O", 0.3297, 0.1833, 0.4051], ["O", 0.5842, 0.3194, 0.7718], ["O", 0.4746, 0.6748, 0.4009], ["Ca", 0.9445, 0.1207, 0.9573], ["O", 0.7852, 0.2596, 0.9411], ["Ca", 0.7108, 0.9091, 0.368], ["O", 0.4851, 0.542, 0.8846], ["O", 0.3134, 0.4797, 0.6854], ["Ca", 0.4468, 0.7113, 0.9781], ["O", 0.1374, 0.1862, 0.6008], ["O", 0.9766, 0.5544, 0.2839], ["Mg", 0.8336, 0.2687, 0.7867], ["Ca", 0.0947, 0.6657, 0.934], ["Ca", 0.0766, 0.0383, 0.7033], ["Ca", 0.6248, 0.5683, 0.4395], ["Ca", 0.5792, 0.6207, 0.741], ["O", 0.2902, 0.4514, 0.4427], ["O", 0.6, 0.0396, 0.0464], ["O", 0.9789, 0.6651, 0.7797], ["Ca", 0.8658, 0.6272, 0.1428], ["O", 0.5856, 0.2257, 0.4906], ["Ca", 0.85, 0.8095, 0.8278], ["Ca", 0.6269, 0.411, 0.9263], ["O", 0.4692, 0.9733, 0.5616], ["O", 0.2853, 0.2549, 0.9748], ["Ca", 0.3081, 0.0966, 0.5678], ["Ca", 0.4219, 0.8463, 0.4225], ["O", 0.5243, 0.4459, 0.329], ["Mg", 0.4804, 0.9612, 0.1403], ["Ca", 0.736, 0.9034, 0.1097], ["Ca", 0.882, 0.5323, 0.8641], ["Ca", 0.2032, 0.3206, 0.3283], ["Ca", 0.1602, 0.8114, 0.4264], ["Mg", 0.28, 0.072, 0.2943], ["O", 0.0009, 0.6958, 0.5149], ["O", 0.7161, 0.605, 0.2651], ["O", 0.0801, 0.9471, 0.5256], ["O", 0.1239, 0.765, 0.0879], ["Ca", 0.6356, 0.8739, 0.6344], ["O", 0.7624, 0.983, 0.5418], ["Ca", 0.1777, 0.1449, 0.0851], ["O", 0.8595, 0.0472, 0.1074], ["Ca", 0.513, 0.1067, 0.3553], ["O", 0.551, 0.3313, 0.0718], ["O", 0.4144, 0.6329, 0.1381], ["Ca", 0.8618, 0.6003, 0.6251], ["O", 0.0657, 0.3883, 0.4742], ["O", 0.7053, 0.9657, 0.7935], ["O", 0.8502, 0.773, 0.0141], ["Ca", 0.2216, 0.356, 0.589], ["O", 0.4799, 0.0992, 0.8466], ["Ca", 0.7062, 0.1667, 0.1406], ["O", 0.2524, 0.0083, 0.7565], ["O", 0.2121, 0.6664, 0.3113], ["Ca", 0.2822, 0.7891, 0.182], ["O", 0.0238, 0.2514, 0.0681], ["Ca", 0.881, 0.3731, 0.061], ["Mg", 0.7131, 0.6752, 0.9715], ["O", 0.9232, 0.206, 0.4257], ["O", 0.3816, 0.8819, 0.0327], ["O", 0.2351, 0.5434, 0.9676], ["O", 0.8479, 0.8282, 0.2684], ["Ca", 0.9712, 0.2862, 0.5978], ["Ca", 0.9856, 0.8875, 0.1124], ["Ca", 0.9412, 0.1688, 0.2295], ["Ca", 0.1072, 0.5612, 0.4287], ["O", 0.9386, 0.9113, 0.7087], ["Ca", 0.5485, 0.1521, 0.6563], ["O", 0.745, 0.1893, 0.6719], ["O", 0.2215, 0.7603, 0.8182], ["Ca", 0.5434, 0.9257, 0.8989], ["O", 0.3812, 0.2526, 0.6472], ["O", 0.5375, 0.4932, 0.6002], ["Ca", 0.1268, 0.5817, 0.1676], ["Ca", 0.0959, 0.7636, 0.6742], ["Ca", 0.0765, 0.1077, 0.4437], ["O", 0.2384, 0.4251, 0.1816], ["O", 0.5008, 0.7846, 0.7693], ["Ca", 0.3699, 0.5927, 0.5421], ["O", 0.2734, 0.7541, 0.5639], ["O", 0.9427, 0.1515, 0.7671]]}, "structure_after_r2scan": {"lattice_angstrom": [[12.117, 0.171, 0.052], [0.171, 11.903, -0.054], [0.052, -0.054, 12.216]], "sites_fractional": [["O", 0.8615, 0.4194, 0.7208], ["O", 0.1351, 0.1416, 0.2638], ["O", 0.7404, 0.6609, 0.8127], ["Ca", 0.3194, 0.1765, 0.8127], ["O", 0.8058, 0.3142, 0.216], ["Ca", 0.3119, 0.5921, 0.8166], ["Ca", 0.9105, 0.871, 0.5322], ["Mg", 0.8226, 0.047, 0.6921], ["Ca", 0.5621, 0.7059, 0.2238], ["Ca", 0.7554, 0.15, 0.457], ["Ca", 0.6955, 0.3739, 0.6105], ["O", 0.606, 0.7818, 0.0432], ["O", 0.4026, 0.0936, 0.1953], ["O", 0.7486, 0.5292, 0.0237], ["O", 0.6898, 0.0698, 0.302], ["Ca", 0.9003, 0.3954, 0.3634], ["Ca", 0.3654, 0.5431, 0.2954], ["Ca", 0.4469, 0.1808, 0.0415], ["Mg", 0.4577, 0.3924, 0.7095], ["Ca", 0.8513, 0.6632, 0.3827], ["O", 0.0852, 0.0069, 0.9983], ["Ca", 0.6495, 0.4351, 0.199], ["Ca", 0.1451, 0.3868, 0.0134], ["Ca", 0.3811, 0.4572, 0.05], ["O", 0.9953, 0.5223, 0.0202], ["O", 0.5401, 0.888, 0.2811], ["O", 0.7407, 0.7409, 0.5273], ["Ca", 0.2252, 0.908, 0.9281], ["Ca", 0.4502, 0.3337, 0.4563], ["Ca", 0.6522, 0.1461, 0.89], ["O", 0.7966, 0.4844, 0.491], ["O", 0.2762, 0.9148, 0.3285], ["Ca", 0.3487, 0.8578, 0.6964], ["O", 0.3216, 0.1805, 0.4117], ["O", 0.5967, 0.3161, 0.7679], ["O", 0.4716, 0.6687, 0.3985], ["Ca", 0.9412, 0.1245, 0.9573], ["O", 0.7864, 0.2695, 0.9368], ["Ca", 0.7085, 0.8967, 0.3737], ["O", 0.4849, 0.539, 0.8814], ["O", 0.3145, 0.4776, 0.6842], ["Ca", 0.4505, 0.7121, 0.98], ["O", 0.1358, 0.1886, 0.607], ["O", 0.976, 0.5519, 0.2826], ["Mg", 0.8293, 0.2728, 0.7817], ["Ca", 0.0936, 0.6654, 0.933], ["Ca", 0.0768, 0.0402, 0.7031], ["Ca", 0.623, 0.5634, 0.4374], ["Ca", 0.5802, 0.6215, 0.7431], ["O", 0.2902, 0.4511, 0.4414], ["O", 0.5999, 0.0405, 0.0503], ["O", 0.9787, 0.6656, 0.78], ["Ca", 0.8614, 0.6339, 0.1466], ["O", 0.5831, 0.2137, 0.4898], ["Ca", 0.8524, 0.8133, 0.8273], ["Ca", 0.6307, 0.4125, 0.9256], ["O", 0.4702, 0.9665, 0.5644], ["O", 0.2827, 0.253, 0.9784], ["Ca", 0.3129, 0.0955, 0.5741], ["Ca", 0.4172, 0.8415, 0.4267], ["O", 0.5262, 0.4376, 0.3296], ["Mg", 0.4823, 0.9572, 0.1417], ["Ca", 0.7346, 0.9083, 0.1197], ["Ca", 0.8812, 0.5361, 0.866], ["Ca", 0.2045, 0.3208, 0.3261], ["Ca", 0.1601, 0.8123, 0.4261], ["Mg", 0.2817, 0.0716, 0.2949], ["O", 0.0012, 0.6941, 0.516], ["O", 0.7134, 0.6024, 0.269], ["O", 0.0778, 0.9514, 0.524], ["O", 0.1249, 0.7649, 0.0858], ["Ca", 0.6369, 0.8764, 0.6343], ["O", 0.759, 0.9833, 0.5416], ["Ca", 0.1745, 0.1417, 0.0833], ["O", 0.8572, 0.0499, 0.1064], ["Ca", 0.5144, 0.0901, 0.3603], ["O", 0.5538, 0.3284, 0.0669], ["O", 0.416, 0.6298, 0.1372], ["Ca", 0.8641, 0.6008, 0.6256], ["O", 0.0669, 0.3836, 0.4692], ["O", 0.6985, 0.9848, 0.7862], ["O", 0.8494, 0.7782, 0.0121], ["Ca", 0.2225, 0.3539, 0.5868], ["O", 0.4794, 0.1052, 0.8569], ["Ca", 0.7021, 0.1675, 0.1503], ["O", 0.2538, 0.0099, 0.7585], ["O", 0.2093, 0.6663, 0.309], ["Ca", 0.2798, 0.789, 0.1818], ["O", 0.0223, 0.2529, 0.0677], ["Ca", 0.8783, 0.3769, 0.0618], ["Mg", 0.7145, 0.6841, 0.9723], ["O", 0.926, 0.2033, 0.4164], ["O", 0.3793, 0.8846, 0.035], ["O", 0.2338, 0.5399, 0.9649], ["O", 0.8447, 0.819, 0.2644], ["Ca", 0.9633, 0.2866, 0.5929], ["Ca", 0.9833, 0.8875, 0.107], ["Ca", 0.9445, 0.1678, 0.2262], ["Ca", 0.1068, 0.5585, 0.4243], ["O", 0.9381, 0.9108, 0.7052], ["Ca", 0.5611, 0.1499, 0.659], ["O", 0.772, 0.2035, 0.643], ["O", 0.2181, 0.7593, 0.8157], ["Ca", 0.543, 0.9301, 0.8994], ["O", 0.3884, 0.2495, 0.6502], ["O", 0.5384, 0.4943, 0.6009], ["Ca", 0.1237, 0.5842, 0.1673], ["Ca", 0.0946, 0.762, 0.6735], ["Ca", 0.086, 0.1148, 0.4432], ["O", 0.2393, 0.4264, 0.1808], ["O", 0.4984, 0.7858, 0.7782], ["Ca", 0.3691, 0.5892, 0.542], ["O", 0.2748, 0.7568, 0.5616], ["O", 0.9383, 0.1486, 0.7731]]}, "run_times": ["r²SCAN and HSE06 on the channel's crystal in our DFT code (8 atoms): 8 s on 16 vCPUs (Intel Xeon).", "melt and quench of the insulator on the channel with PET-MAD, 10 runs (286 atoms): 1,322 to 2,205 s each on 16 vCPUs (AMD EPYC).", "r²SCAN relaxation of the stack in our DFT code, 10 runs (382 atoms): 250 to 1,157 s each on 16 vCPUs (AMD EPYC, Intel Xeon).", "melt, quench and vibrations of the glass with PET-MAD, on its energy's gradient, 6 runs (114 atoms): 2,410 to 3,316 s each on 4 vCPUs (AMD EPYC).", "r²SCAN relaxation of the glass in our DFT code, 6 runs (114 atoms): 103 to 361 s each on 16 vCPUs (AMD EPYC, Intel Xeon).", "levels of the glass in our DFT code, once with HSE06 and twice with dielectric-dependent PBE0, 6 runs (114 atoms): 290 to 635 s each on 16 vCPUs (AMD EPYC, Intel Xeon)."]}